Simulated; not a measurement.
{"formula": "Mg2NiPt", "space_group": "Cmmm", "property": "relaxed structure and formation energy", "method": {"name": "r²SCAN", "program": "our DFT code", "known_error": "On alloys and other crystals with few anions or none in our tests, it missed measured formation enthalpies by 0.05 eV per atom and volumes by 1.5% on average. Its competing phases and elements may have used any of our builds. Put on one zero, their energies agreed within 0.13 meV per atom in nine of ten, but about one magnetic run in fifty ended in another state."}, "notes": ["A learned potential took the relaxation's first steps, and DFT finished it. No distortion of lower symmetry was looked for, except any that an order of spins or orbitals brings, so the crystal may be unstable against one.", "The values with spin–orbit coupling rest on a further run, with no atom moved. All the others leave it out. In our tests on six compounds, our DFT code and VASP differed by 0.01 eV per atom on average in the coupling's effect on the formation energy.", "The hull is built from a list of measured and predicted phases of these elements, in the same method. Most of those were relaxed by a learned potential and then loosely by DFT, which in a few left the potential's cell as it was.", "In our tests the cohesive energies of 22 transition metals missed by 0.4 eV per atom on average, and a compound carries its elements' errors in proportion.", "The states at the Fermi level are averaged over about 0.1 eV.", "The formation energy is relative to hcp Mg, ferromagnetic fcc Ni and fcc Pt."], "values": {"formation_energy_eV_per_atom": -0.503, "energy_above_hull_meV_per_atom": 72, "cohesive_energy_eV_per_atom": 3.94, "band_gap_eV": 0.0, "states_at_fermi_level_per_eV_per_atom": 0.24, "unenhanced_sommerfeld_coefficient_mJ_per_K2_per_mol_of_atoms": 0.56, "density_g_per_cm3": 8.56, "volume_Å3_per_atom": 14.66, "magnetic_order": "none", "formation_energy_with_spin_orbit_eV_per_atom": -0.485, "band_gap_with_spin_orbit_eV": 0.0, "states_at_fermi_level_with_spin_orbit_per_eV_per_atom": 0.24, "dimensions_of_bonding": 3, "is_polar": false, "nearest_neighbours_Å": {"Mg–Ni": 2.68, "Mg–Pt": 2.68}, "neighbours": {"Mg": "4 Ni at 2.68 Å, 4 Pt at 2.68 Å and 4 Mg (2 at 2.95 and 2 at 2.97 Å)", "Ni": "8 Mg at 2.68 Å, 2 Pt at 2.95 Å and 2 Ni at 2.97 Å", "Pt": "8 Mg at 2.68 Å, 2 Ni at 2.95 Å and 2 Pt at 2.97 Å"}, "lowest_mixture_of_other_formulas": [{"formula": "Mg3Pt2", "space_group": "C2/c", "share_of_atoms": 0.625, "formation_energy_eV_per_atom": -0.82, "structure_is_from": "our own calculations"}, {"formula": "MgNi2", "space_group": "P6_3/mmc", "share_of_atoms": 0.375, "formation_energy_eV_per_atom": -0.167, "structure_is_from": "the Materials Project"}], "energy_above_that_mixture_meV_per_atom": 72}, "structure": {"cell": {"a": 5.903, "b": 6.68, "c": 2.974}, "sites": [["Mg", "4e", 0.25, 0.25, 0], ["Ni", "2c", 0.5, 0, 0.5], ["Pt", "2d", 0, 0, 0.5]], "relaxed_in": "r²SCAN", "before_relaxation": {"source": "a calculated one from the Alexandria database", "space_group": "Cmmm", "cell": {"a": 5.87, "b": 6.948, "c": 2.966}, "sites": [["Mg", "4e", 0.25, 0.25, 0], ["Ni", "2c", 0.5, 0, 0.5], ["Pt", "2d", 0, 0, 0.5]]}}, "notes_on_the_results": {"notes": ["Another structure of this formula, one built by analogy with a form of Mg₂PdPt, in space group Fm-3m, lies 25 meV per atom below the crystal. That structure has a formation energy of −0.529 eV per atom and 14.6 Å³ per atom, and is listed with 4 atoms in its primitive cell. On its own mesh of k-points, that structure's gap is zero in r²SCAN.", "No lower state came from starting with parallel or opposed spins."]}, "run_times": {"relaxation_and_ground_state": ["The learned potential PET-OMat, first guess at the structure, which DFT may not use (4 atoms): 9 s on 4 vCPUs (AMD EPYC).", "Our DFT code, r²SCAN single point, 11 runs: from 8 s (4 atoms, 576 k-points, light settings) to 30 s (8 atoms, 288 k-points, spin-polarised, light settings) on 4 vCPUs (Intel Xeon), summing to 3.0 min.", "Our DFT code, r²SCAN relaxation (4 atoms, 640 k-points, 5 steps): 12 s on 4 vCPUs (Intel Xeon).", "Our DFT code, r²SCAN relaxation (4 atoms, 3,718 k-points, 7 steps): 15 s on 16 vCPUs (Intel Xeon).", "Our DFT code, r²SCAN single point with band energies (4 atoms, 792 k-points, bands at 562 k-points): 19 s on 4 vCPUs (Intel Xeon).", "Our DFT code, r²SCAN single point with density of states (4 atoms, 2,662 k-points): 35 s on 4 vCPUs (Intel Xeon).", "Our DFT code, r²SCAN+SOC single point with density of states (4 atoms, 2,662 k-points): 18 s on 16 vCPUs (AMD EPYC).", "Together these used 26 vCPU-minutes."]}}